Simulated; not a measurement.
{"formula": "KPu2Cl7", "space_group": "Cmmm", "property": "relaxed structure and formation energy", "method": {"name": "r²SCAN+rVV10", "program": "dft", "known_error": "On compounds of Pa to Cm in our tests, with or without rVV10, it missed over 50 measured formation enthalpies by 0.07 to 0.08 eV per atom and 147 volumes by 2.2% on average."}, "notes": ["A learned potential took the relaxation's first steps, and DFT finished it. No distortion of lower symmetry was looked for, except any that an order of spins or orbitals brings, so the crystal may be unstable against one.", "The values with spin–orbit coupling rest on a further run, with no atom moved and the spins started along c. All the others leave it out. With Pa to Cm we haven't tested the coupling's effect on the formation energy against measurement, and it can differ much between functionals and between programs.", "The hull is built from a list of measured and predicted phases of these elements, in the same method. Most of those were relaxed by a learned potential and then loosely by DFT, which in a few left the potential's cell as it was.", "In our tests the cohesive energies of Th to Cm missed by up to 1 eV per atom.", "The density takes Pu's mass number as 244.", "A label such as Cl1 counts that element's sites, in the structure's order.", "The formation energy is relative to bcc K, distorted δ-Pu (not its usual form, antiferromagnetic in r²SCAN+rVV10, unlike the real metal) and Cl₂ molecules.", "Our list of phases has no other structure of this formula, so none was compared.", "A partly filled 5f shell has several states in r²SCAN, and a calculation can end in one that is up to 0.1 eV per atom above the lowest, with another gap and another ranking of the magnetic orders.", "The moments on plutonium are the spins alone, without the orbital moment, which opposes the spin and is usually as large or larger. The real moments on plutonium, and their order, may be quite different, or they may vanish. With five 5f electrons plutonium's real moment is about 1 μB at most, and with six it is zero, so a larger spin here doesn't mean a larger real moment.", "Plutonium has no stable isotope, so this crystal is radioactive.", "Its gap is called direct or indirect in the zone of the magnetic cell, which is twice as large as the crystal's primitive cell and folds its bands. r²SCAN puts the filled 5f levels of plutonium too high and the empty ones too low, so the real gap may be much wider than r²SCAN's, as it was by 1.5 to 2 eV in our tests of three dioxides.", "With spin–orbit coupling a gap in r²SCAN+rVV10 is usually too narrow, so it needn't be nearer the real one than the gap without.", "r²SCAN+rVV10 can choose the wrong magnetic order, or give one to a crystal that really has none."], "values": {"formation_energy_eV_per_atom": -2.401, "energy_above_hull_meV_per_atom": 91, "cohesive_energy_eV_per_atom": 4.15, "band_gap_eV": 0.98, "gap_is_direct": false, "least_direct_gap_eV": 1.02, "density_g_per_cm3": 4.02, "volume_Å3_per_atom": 32.04, "magnetic_order": "antiferromagnetic", "kind_of_order_is_decided_in_this_method": true, "net_moment_μB_per_formula_unit": 0.0, "formation_energy_with_spin_orbit_eV_per_atom": -2.38, "band_gap_with_spin_orbit_eV": 0.72, "dimensions_of_bonding": 3, "is_polar": false, "nearest_neighbours_Å": {"Pu–Cl": 2.7, "K–Cl": 3.66}, "neighbours": {"K": "10 Cl (8 at 3.66 and 2 at 3.95 Å)", "Pu": "7 Cl at 2.70 to 2.83 Å [PuCl₇ pentagonal bipyramid]", "Cl1": "2 Pu at 2.72 Å (180° apart)", "Cl2": "2 Pu at 2.70 Å (170° apart) and 1 K at 3.95 Å", "Cl3": "2 Pu at 2.81 and 2.83 Å (108° apart) and 2 K at 3.66 Å"}, "lowest_mixture_of_other_formulas": [{"formula": "PuCl3", "space_group": "P6_3/m", "share_of_atoms": 0.6, "formation_energy_eV_per_atom": -2.514, "structure_is_from": "the Materials Project"}, {"formula": "K2PuCl5", "space_group": "Pnma", "share_of_atoms": 0.4, "formation_energy_eV_per_atom": -2.459, "structure_is_from": "the Materials Project"}], "energy_above_that_mixture_meV_per_atom": 91}, "structure": {"cell": {"a": 8.643, "b": 13.801, "c": 5.372}, "sites": [["K", "2a", 0, 0, 0], ["Pu", "4j", 0, 0.3026, 0.5], ["Cl", "2c", 0.5, 0, 0.5], ["Cl", "4i", 0, 0.2861, 0], ["Cl", "8q", 0.1871, 0.1364, 0.5]], "relaxed_in": "r²SCAN+rVV10", "before_relaxation": {"source": "a calculated one from the Alexandria database", "space_group": "Cmmm", "cell": {"a": 8.676, "b": 13.961, "c": 5.39}, "sites": [["K", "2a", 0, 0, 0], ["Pu", "4j", 0, 0.3046, 0.5], ["Cl", "2c", 0.5, 0, 0.5], ["Cl", "4i", 0, 0.2939, 0], ["Cl", "8q", 0.1867, 0.1388, 0.5]]}}, "notes_on_the_results": {"notes": ["Through its 7 Cl, Pu shares edges with 2 Pu, and corners with 3 Pu. That count leaves out K."]}, "run_times": {"relaxation_and_ground_state": ["The learned potential PET-OMat, first guess at the structure, which DFT may not use (10 atoms): 9 s on 4 vCPUs (AMD EPYC).", "r²SCAN+rVV10 single point, 12 runs (10 atoms, spin-polarised): from 45 s (45 k-points, light settings) to 1.9 min (72 k-points, light settings) on 4 vCPUs (Intel Xeon), summing to 13 min.", "r²SCAN+rVV10 single point, 19 runs (spin-polarised): from 15 s (20 atoms, 45 k-points, light settings) to 2.5 min (20 atoms, 3×3×3 k-mesh, light settings) on 16 vCPUs, summing to 14 min.", "r²SCAN+rVV10 relaxation, 6 runs (spin-polarised): from 43 s (10 atoms, 120 k-points, 2 steps) to 6.1 min (20 atoms, 32 k-points, 9 steps) on 16 vCPUs (Intel Xeon), summing to 19 min.", "r²SCAN+rVV10 single point with band energies, 3 runs (20 atoms, spin-polarised): from 27 s (24 k-points, bands at 11 k-points) to 2.4 min (96 k-points, bands at 77 k-points) on 16 vCPUs, summing to 4.8 min.", "r²SCAN+rVV10+SOC single point with band energies, 2 runs (20 atoms, 24 k-points): 8.4 min (bands at 11 k-points) and 55 min (with a search for the band edges over many further k-points) on 16 vCPUs (Intel Xeon).", "Together these used 28 vCPU-hours."]}}